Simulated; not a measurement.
{"formula": "SrAg2", "space_group": "Imma", "property": "electron–phonon coupling and superconductivity", "method": {"name": "Harmonic phonons and their coupling to the electrons by linear response in r²SCAN, without spin–orbit coupling, and then the isotropic Eliashberg equations, with an assumed μ* of 0.13, the conventional value (arXiv:cond-mat/9604124), which we take at the phonons' root mean square energy", "program": "dft", "known_error": "In our tests on 39 superconductors it gave 0.3 to 5.5 times the measured transition temperature, and typically 1.3 times, on 20 its λ was typically 1.5 times the value inferred from experiment, and a few metals that hardly superconduct, or don't, got transitions of up to 12 K."}, "notes": ["The mesh of phonons stands for a supercell 13 Å wide. The electrons' smearing of 0.4 eV, with which the phonons were calculated, can hide a weak charge-density wave. For the sums over the Fermi surface, the phonons and their coupling were interpolated onto a much denser mesh.", "A transition temperature of zero means that none was found down to 0.1 K."], "caution": "Some of these results are doubtful; see the notes after them.", "values": {"electron_phonon_coupling_lambda": 0.19, "lambda_by_the_element_that_moves": {"Sr": 0.05, "Ag": 0.14}, "three_lowest_branches_share_of_lambda_percent": 31, "most_strongly_coupled_share_of_the_zone_that_gives_half_of_lambda_percent": 46, "superconducting_temperature_K": 0.0, "superconducting_temperature_at_other_mu_star_K": {"0.10": 0, "0.16": 0}, "superconducting_temperature_anisotropic_K": 0.0, "sommerfeld_coefficient_with_phonon_enhancement_mJ_per_K2_per_mol_of_formula_units": 2.9, "states_of_both_spins_at_fermi_level_per_eV_per_atom": 0.34, "plasma_energy_eV": 4.6, "root_mean_square_fermi_speed_1e6_m_per_s": 0.77, "coupling_weighted_logarithmic_mean_phonon_energy_meV": 8.7, "coupling_weighted_root_mean_square_phonon_energy_meV": 10, "lambda_times_mean_square_phonon_energy_meV2": 21, "phonon_energy_below_which_half_of_lambda_lies_meV": 8.4, "highest_phonon_energy_meV": 18}, "structure": {"cell": {"a": 4.829, "b": 7.703, "c": 8.231}, "sites": [["Sr", "4e", 0, 0.25, 0.0446], ["Ag", "8h", 0, 0.0554, 0.6634]], "relaxed_in": "r²SCAN", "starting_structure": "a measured one from the Crystallography Open Database"}, "ground_state": {"method": "r²SCAN", "program": "dft", "energy_above_hull_meV_per_atom": 0, "magnetic_order": "none"}, "notes_on_the_results": {"notes": ["With an eighth of the points on the mesh for the Fermi surface, λ comes out 2% lower. The full mesh's density of states is within 3% of the converged one. The phonons' own mesh wasn't refined. At q = (0, 0.5, 0.5) and q = (0.5, 0, 0.5) in the reciprocal axes of the cell that is given, where a distortion would double the primitive cell, the phonons are merely interpolated, so an instability there could be missed.", "The remaining notes are on the crystal's structure and ground state.", "Learned potentials relaxed some other structures of this formula and put them higher, and DFT didn't calculate them, so one may still be lower."]}, "run_times": {"this_property": ["r²SCAN single point, 2 runs (6 atoms): 8 s (75 k-points) and 13 s (576 k-points) on 4 vCPUs.", "r²SCAN relaxation (6 atoms, 256 k-points, 4 steps): 17 s on 4 vCPUs (Intel Xeon).", "r²SCAN DFPT electron–phonon coupling with its ground state, Boltzmann resistivity and Eliashberg equations (6 atoms, 432 k-points, 16-point q-mesh, 8,192-point fine k- and q-mesh): 1.8 h on 60 vCPUs (Intel Xeon).", "Together these used 107 vCPU-hours."]}}